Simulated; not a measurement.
{"formula": "Na2CdSnS4", "space_group": "I-4", "property": "relaxed structure and ground state", "method": {"name": "PBEsol", "program": "VASP 6.6.1", "in_general": "The crystal is relaxed with density functional theory in VASP, a plane-wave PAW code, using PBEsol, a GGA functional, with spin. DFT starts from a learned potential's guess (PET-MAD or PET-OMat) where that lies near the starting structure, and from the starting structure too where the guess goes far. A few collinear magnetic orders are tried wherever a moment survives, and the relaxation keeps the starting symmetry unless such an order lowers it. All this is at 0 K, for perfectly ordered crystals, without zero-point energy, spin–orbit coupling, a Hubbard U or long-range dispersion forces. VASP gives the energies, forces and stresses, and our own optimiser moves the atoms and the cell, with the stress corrected for the finite cutoff."}, "values": {"volume_Å3_per_atom": 26.33, "density_g_per_cm3": 3.2, "formation_energy_eV_per_atom": -0.778, "band_gap_eV": 1.89, "least_direct_gap_eV": 1.89, "magnetic_order": "none"}, "structure": {"cell": {"a": 6.449, "c": 10.13}, "sites": [["Na", "2a", 0, 0, 0], ["Na", "2c", 0, 0.5, 0.25], ["Cd", "2b", 0, 0, 0.5], ["Sn", "2d", 0, 0.5, 0.75], ["S", "8g", 0.2103, 0.2632, 0.625]], "relaxed_in": "PBEsol", "starting_structure": "a calculated one from the Materials Project", "before_relaxation": {"space_group": "C2", "cell": {"a": 9.004, "b": 10.498, "c": 6.467, "beta": 133.8}, "sites": [["Na", "2a", 0, 0, 0], ["Na", "2b", 0, 0.2537, 0.5], ["Cd", "2a", 0, 0.4873, 0], ["Sn", "2b", 0, 0.7374, 0.5], ["S", "4c", 0.2115, 0.6117, 0.4719], ["S", "4c", 0.2296, 0.8597, 0.9403]]}}, "notes_on_the_results": {"notes": ["Relaxed Na₂CdSnS₄: space group I-4, 8 atoms in the primitive cell, 26.33 Å³ per atom, 3.20 g/cm³", "The crystal began in space group C2 with 8 atoms in the primitive cell, and ended within 0.03 Å of this higher symmetry.", "Neighbours: Na1 has 4 S at 2.72 Å [NaS₄ tetrahedron, angles 102 to 125°]. Na2 has 4 S at 2.82 Å [NaS₄ tetrahedron, angles 102 to 127°]. Cd has 4 S at 2.52 Å [CdS₄ tetrahedron, angles 105 to 120°]. Sn has 4 S at 2.40 Å [SnS₄ tetrahedron, angles 106 to 116°]. S has 1 Sn at 2.40 Å, 1 Cd at 2.52 Å and 2 Na at 2.72 and 2.82 Å.", "Formation energy: −0.778 eV per atom, from bcc Na (space group Im-3m), hcp Cd (space group P6_3/mmc), white Sn (space group I4_1/amd; PBEsol puts this form 30 meV per atom lower than grey Sn) and orthorhombic S₈ (space group Fddd).", "Magnetism: no moments survive from a start with parallel spins.", "Band gap (PBEsol): 1.89 eV, direct, at Γ."]}, "run_times": {"this_calculation": ["VASP, PBEsol single point (8 atoms, 3×3×3 k-mesh, spin-polarised, light settings): 21 s on 16 vCPUs (Intel Xeon).", "The learned potential PET-OMat, finite-difference Hessian to precondition DFT's relaxation, 3 runs (8 atoms): 10 to 11 s each on 4 vCPUs (AMD EPYC), summing to 31 s.", "VASP, PBEsol relaxation, 3 runs (8 atoms): from 52 s (3×3×3 k-mesh, 3 steps) to 1.7 min (5×5×5 k-mesh, 3 steps) on 16 vCPUs (AMD EPYC), summing to 3.6 min.", "VASP, PBEsol single point with band energies (8 atoms, 48 k-points, bands at 114 k-points): 2.3 min on 16 vCPUs (AMD EPYC).", "Together these used 1.7 vCPU-hours."]}}